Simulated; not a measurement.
{"formula": "CsGdSiS4", "space_group": "P2_12_12_1", "property": "surface energy and band edges", "of": {"face": "(0 1 1)", "termination": "half a plane of S, with half a plane of Gd at 0.96 Å, S at 1.18 Å, Si at 1.58 Å, half a plane of S at 1.92 Å and S at 2.00 Å beneath it as cut"}, "method": {"name": "r²SCAN+rVV10 on a slab, with HSE06 for the band edges that are marked so", "program": "dft", "known_error": "Magnets with a gap are untested, and on ten faces of other crystals ionisation energies were on average 0.8 eV too low in r²SCAN and 0.4 eV off in HSE06, and up to 1.7 and 1.1 too low."}, "notes": ["The slab was started in the crystal's magnetic order, and no other was tried at the face.", "The band edges are the crystal's own, and leave out the face's states in the gap.", "The moments are sizes, for each element's outermost atoms, however deep those lie. Each is within a sphere whose radius is about 0.4 of its atom's shortest bond, so a change in that bond at the face changes the value by that alone.", "The cut isn't flat, but goes round some atoms.", "The cut breaks 8.4 Cs–S (3.42 to 3.67 Å) and 5.0 Gd–S (2.84 to 2.99 Å) bonds per nm², for the two new faces together.", "The slab's atoms weren't shaken in DFT, so any distortion that orders the orbitals at the face may have been missed. In our tests with a U on six faces whose ions have a choice of orbitals, shaking lowered two surface energies, by 12 and 23%.", "The slab is bare and stoichiometric. A learned potential (PET-OMat, with Tb for Gd) chose its cut and starting positions, from which r²SCAN+rVV10 relaxed it, with its middle held. A reconstruction may have been missed.", "The remaining notes are on the crystal's structure and ground state.", "The gap in r²SCAN+rVV10 is typically 20 to 30% too narrow, by our tests.", "r²SCAN+rVV10 can choose the wrong magnetic order, or give one to a crystal that really has none."], "caution": "The crystal's structure or ground state is in some doubt; see the notes after the results.", "values": {"surface_energy_J_per_m2": 0.39, "ionisation_energy_eV": 6.04, "electron_affinity_eV": 3.02, "ionisation_energy_hse06_eV": 6.43, "electron_affinity_hse06_eV": 2.54, "gap_at_face_eV": 2.72, "filled_surface_states_above_valence_top_eV": 0.29, "tensile_surface_stress_averaged_over_directions_N_per_m": 0.1, "outer_atoms_move_out_from_slab_middle_A": {"S": -0.11}, "moment_within_spheres_of_topmost_atoms_μB": {"Gd": 6.96}, "their_moment_within_spheres_in_the_crystal_μB": {"Gd": 6.98}}, "structure": {"cell": {"a": 6.348, "b": 6.689, "c": 17.59}, "sites": [["Cs", "4a", -0.0025, 0.01, 0.032], ["Gd", "4a", 0.2076, 0.5178, 0.7279], ["Si", "4a", 0.2106, 0.0193, 0.3343], ["S", "4a", 0.0531, 0.515, 0.0939], ["S", "4a", 0.0682, 0.748, 0.8553], ["S", "4a", 0.1052, 0.2457, 0.8465], ["S", "4a", 0.1134, 0.0696, 0.2205]], "relaxed_in": "r²SCAN+rVV10", "starting_structure": "a measured one from the Crystallography Open Database", "slab": {"atoms": 84, "thickness_A": 18.8, "surface_cell": {"a": 6.35, "b": 18.82, "gamma": 90.0}}}, "ground_state": {"method": "r²SCAN+rVV10", "program": "dft", "energy_above_hull_meV_per_atom": 0, "magnetic_order": "antiferromagnetic", "kind_of_order_is_decided_in_this_method": false}, "notes_on_the_results": {"notes": ["The remaining notes are on the crystal's structure and ground state.", "Learned potentials relaxed some other structures of this formula and put them higher, and DFT didn't calculate them, so one may still be lower.", "The magnetic order is undecided, since the lowest states are too close to rank with confidence.", "The gap depends on the order: in r²SCAN+rVV10 and on the same k-points, another state, with a net moment of 3.5 μB per formula unit, has a gap that is 0.07 eV narrower."]}, "run_times": {"this_property": ["The learned potential PET-OMat, first guess at the structure, which DFT may not use (28 atoms): 13 s on 4 vCPUs (AMD EPYC).", "The learned potential PET-OMat, screening and relaxations of candidate slabs, 4 runs: from 78 s (at most 96 atoms, 1 face) to 6.2 min (at most 96 atoms, 13 faces) on 16 vCPUs, summing to 15 min.", "r²SCAN+rVV10 relaxation in a fixed cell, 7 runs (spin-polarised, cell with vacuum): from 33 s (56 atoms, 9 k-points, 2 steps) to 3.9 min (84 atoms, 3 k-points, 6 steps) on 16 vCPUs, summing to 12 min.", "r²SCAN+rVV10 single point, 12 runs (spin-polarised): from 8 s (28 atoms, 4 k-points, cell with vacuum) to 3.7 min (84 atoms, 8 k-points, cell with vacuum) on 16 vCPUs, summing to 18 min.", "r²SCAN+rVV10 single point with band energies, 5 runs (spin-polarised): from 9 s (28 atoms, 12 k-points, bands at 1 k-point) to 10 min (84 atoms, 8 k-points, bands at 17 k-points, cell with vacuum) on 16 vCPUs, summing to 22 min.", "HSE06 single point with band energies (28 atoms, 8 k-points, bands at 1 k-point, spin-polarised): 48 s on 32 vCPUs (Intel Xeon).", "HSE06 single point, 2 runs (spin-polarised, cell with vacuum): 80 s (28 atoms, 4 k-points) and 4.0 min (56 atoms, 2 k-points) on 16 vCPUs (Intel Xeon).", "Together these used 19 vCPU-hours.", "These runs were for 4 cuts of its faces together."]}}